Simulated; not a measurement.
{"material": "amorphous SiO₂/largely crystalline HfO₂ with an oxide layer of 75% Ta and 25% Pm", "family": "dipole layers between amorphous silica and largely crystalline hafnia", "design": {"dopant": "Pm", "codopant": "Ta", "share": 75}, "added_cations_1e14_per_cm2": {"Pm": 1.81, "Ta": 5.44}, "method": "Learned potentials made this structure. NEP89 quenched the two films, and PET-MAD relaxed them, and then, with every mass set to 25 u, melted the middle of the stack at 5000 K, held it at 3200 K for 4.5 ps, cooled it to 1400 K in 9 ps and then to 100 K, and relaxed it. r²SCAN in our DFT code at 500 eV (PAW, Γ point, dipole correction) then relaxed it for up to 12 steps, towards 0.12 eV/Å. Atoms tagged 0 stayed where the potentials put them, and those tagged 2 moved as one body. The undoped stacks' and crystalline oxides' values were calculated beforehand in our DFT code, with the same PAW files. A threshold shift is the vacuum step of a blank, which is the same stack with a layer of HfO₂, less this stack's. The learned potential is poor for open 4f shells, so it melted La in place of Pm, and only the DFT relaxation tells the two apart. There Pm is trivalent, with its 4f electrons held in the core, so their levels are left out of the gap.", "check_against_measurements": "This method missed its check: for six elements, differences between mean shifts were 0.32 V off, where 0.25 was allowed and predicting no change gives 0.44. That supports a large change's direction, and not its size. The other quantities are unchecked. No measured shift was compared for Pm.", "limits": "There is no silicon channel, gate metal or fixed charge, and the layer was put at the interface by hand. The potentials have no explicit long-range electrostatics. PET-MAD's energies favour large dipoles more than r²SCAN's do, so it probably exaggerates differences between layers. The slab's free faces can set its gap. The melt's height is fixed by an assumed volume for each oxide, which the added thickness mostly repeats.", "note": "This is one small glass. Its step scatters from glass to glass by 0.6 to 1.2 V, depending on the layer, so only the mean of many is a prediction. A state's shares are as our DFT code divides it among the atoms, and another division would give other shares.", "caution": "Some of these results are doubtful; see the notes after them.", "zero_of_the_shifts": "The blank only adds HfO₂ to HfO₂, which should shift nothing, yet its vacuum step lies 0.26 ± 0.05 V from that of the stack with no layer, for an unknown cause. So the zero of these shifts is unsure by about that much, and those from the blank were mostly more negative than the measured ones. This layer's mean shift is negative from the blank and positive from the stack with no layer, so the calculation doesn't show which way it moves a threshold.", "threshold_shift_of_all_cells_V": {"mean": -0.23, "standard_error": 0.068, "cells": 128, "mean_from_the_stack_with_no_layer": 0.035}, "r2SCAN": {"vacuum_step_hafnia_less_silica_eV": -0.542, "slab_gap_eV": 3.608, "highest_filled_state_shares": {"O": 0.95, "Si": 0.0, "Hf": 0.05, "Pm": 0.0, "Ta": 0.0}, "lowest_empty_state_shares": {"O": 0.35, "Si": 0.0, "Hf": 0.2, "Pm": 0.01, "Ta": 0.43}, "threshold_shift_V": 0.088, "largest_force_left_eV_per_angstrom": 0.764, "dopants": {"Pm": {"effective_coordination_number": 4.55, "oxygen_bond_angstrom": 2.32, "share_of_its_oxygens_on_Si": 0.67, "share_of_its_oxygens_on_Hf": 0.44}, "Ta": {"effective_coordination_number": 5.34, "oxygen_bond_angstrom": 1.971, "share_of_its_oxygens_on_Si": 0.21, "share_of_its_oxygens_on_Hf": 0.79}}, "Si_O_Si_bridges": 42, "oxygens_on_one_Si": 12, "O_O_bonds": 0}, "structure_from_the_learned_potentials": {"cell_angstrom": [10.5, 10.5, 30.0], "elements": "O O Si Si Si O O O Si O O Si O O Si O Si O Si Si O O O O O Si O Si O O O O Si O Si Si O O Si O O O O Si O O O O O O Si O O Si O O O O O O Si O Si O Si Si O O O Si Si O O O O O O O Hf O O Hf O Hf O Hf Hf O Hf O Hf Hf O O Hf O O O Hf O O O O O O Hf O O Hf O O Hf O O Hf O Hf O Hf O Hf Hf Hf O Hf O Hf O O O Hf O O O O O O O O O Hf O O Hf O Pm O O O O O O O Ta O O Ta O O Ta O Ta Ta O O O O Ta Pm O", "tags": "11100011100110011011101000011110000000100010011110101111001111101011100022111121112122111221121122212221122111211111211112212211121212112211111211111111111111111111111111", "positions_angstrom": [[5.002, 9.064, 10.7], [9.615, 0.937, 10.56], [0.559, 6.636, 10.966], [5.177, 0.056, 6.996], [10.236, 8.836, 7.382], [8.065, 0.122, 8.695], [3.469, 4.545, 12.676], [2.007, 10.056, 10.503], [6.146, 1.271, 12.638], [1.141, 4.42, 7.775], [4.697, 5.555, 5.815], [1.995, 5.114, 13.025], [6.405, 1.597, 15.457], [2.021, 5.082, 5.41], [1.091, 3.98, 6.209], [0.753, 0.08, 12.78], [3.397, 7.724, 13.678], [6.965, 6.523, 6.958], [9.146, 10.156, 9.792], [4.789, 4.993, 9.596], [1.072, 6.442, 9.438], [5.476, 10.496, 8.559], [7.886, 6.939, 9.261], [4.266, 1.364, 6.596], [8.49, 2.088, 6.966], [3.159, 6.142, 5.941], [2.283, 10.496, 5.625], [5.148, 0.089, 10.118], [1.157, 5.301, 11.658], [1.571, 2.198, 10.595], [4.937, 6.543, 10.103], [9.384, 10.019, 6.586], [2.674, 8.983, 6.139], [4.204, 9.258, 6.716], [2.622, 1.268, 6.609], [8.585, 3.684, 6.622], [8.774, 4.814, 7.802], [2.877, 6.382, 7.528], [2.331, 1.028, 9.831], [6.706, 0.15, 6.389], [2.934, 7.616, 5.257], [1.292, 8.655, 6.97], [0.958, 4.236, 13.914], [8.154, 0.487, 7.117], [1.854, 2.555, 6.03], [8.488, 9.072, 10.83], [3.202, 4.705, 9.459], [8.194, 0.575, 16.919], [5.344, 4.109, 10.854], [9.471, 7.399, 7.189], [5.008, 4.139, 12.451], [7.084, 4.106, 6.031], [6.922, 7.317, 11.671], [7.086, 0.081, 15.828], [6.247, 0.762, 11.123], [4.709, 7.32, 12.737], [10.009, 3.853, 5.776], [5.543, 4.683, 8.179], [0.681, 0.579, 16.88], [9.446, 6.558, 11.232], [8.247, 7.498, 10.708], [9.597, 4.83, 17.312], [1.606, 9.494, 11.981], [2.164, 1.002, 8.168], [5.331, 7.599, 11.248], [2.068, 5.464, 8.591], [9.451, 6.642, 15.594], [3.924, 1.12, 10.207], [0.956, 8.036, 11.617], [8.352, 6.4, 7.821], [6.032, 5.204, 6.705], [10.206, 9.215, 8.962], [9.461, 3.274, 23.098], [1.955, 10.135, 22.48], [6.186, 9.81, 19.569], [3.126, 0.223, 18.523], [9.452, 6.508, 19.354], [7.497, 9.458, 14.774], [3.397, 8.535, 22.928], [5.062, 3.952, 19.656], [2.606, 4.938, 20.874], [2.881, 6.849, 16.852], [10.039, 8.618, 24.743], [5.953, 3.552, 21.848], [1.986, 1.54, 24.405], [3.166, 1.498, 22.742], [8.564, 6.655, 17.375], [5.007, 5.518, 21.844], [7.428, 3.464, 14.444], [4.215, 3.317, 22.894], [8.772, 1.356, 22.894], [10.21, 10.194, 20.619], [7.808, 0.91, 20.812], [6.896, 4.691, 23.639], [6.027, 10.392, 21.919], [10.428, 1.663, 21.297], [9.852, 6.968, 22.857], [7.298, 7.682, 24.67], [6.023, 6.555, 23.718], [5.044, 1.551, 21.101], [9.966, 10.11, 22.603], [1.59, 3.49, 22.605], [2.066, 8.586, 24.558], [6.886, 2.109, 22.833], [7.36, 5.323, 18.47], [0.712, 6.861, 24.318], [1.809, 6.75, 22.62], [9.479, 0.497, 18.917], [7.784, 7.275, 20.276], [2.505, 3.188, 18.634], [1.978, 4.966, 24.628], [4.144, 6.064, 19.968], [2.601, 1.771, 20.801], [4.018, 5.104, 17.258], [4.002, 1.905, 19.302], [3.295, 7.596, 20.985], [8.805, 5.178, 22.859], [6.526, 4.232, 16.008], [1.195, 3.201, 20.59], [9.154, 2.915, 15.518], [9.046, 4.406, 19.429], [3.109, 5.111, 22.919], [0.597, 3.323, 24.299], [10.44, 4.916, 20.952], [8.468, 8.478, 23.265], [9.981, 1.358, 24.586], [1.228, 6.76, 20.533], [7.792, 4.4, 21.05], [5.898, 7.163, 19.626], [7.465, 10.272, 23.262], [9.821, 2.019, 17.316], [10.002, 5.149, 24.639], [5.956, 1.724, 18.595], [5.482, 8.326, 22.481], [7.533, 6.799, 22.229], [10.462, 3.027, 18.996], [4.027, 6.702, 23.98], [4.393, 10.459, 23.166], [4.19, 7.948, 17.966], [0.774, 8.636, 20.173], [6.19, 3.714, 17.868], [8.513, 8.9, 21.07], [5.914, 9.958, 16.828], [0.773, 10.208, 24.192], [5.102, 2.578, 13.035], [10.485, 2.085, 12.164], [8.8, 4.864, 14.067], [2.239, 6.583, 13.634], [3.873, 7.685, 15.213], [1.665, 5.388, 16.142], [8.039, 2.77, 18.399], [3.237, 3.02, 14.928], [7.974, 8.357, 18.428], [10.24, 4.686, 15.456], [6.714, 7.239, 16.588], [2.844, 9.07, 12.993], [4.443, 1.593, 15.034], [4.311, 2.421, 16.995], [3.284, 0.226, 15.552], [2.213, 10.153, 17.018], [5.229, 0.343, 13.638], [5.966, 8.444, 17.994], [7.501, 0.672, 18.991], [6.18, 4.847, 13.314], [7.576, 1.918, 13.049], [1.611, 8.42, 16.907], [2.26, 6.387, 18.862], [2.722, 3.71, 16.777], [7.248, 7.151, 14.266], [0.896, 3.131, 16.438]]}, "structure_after_r2SCAN": {"cell_angstrom": [10.5, 10.5, 30.0], "elements": "O O Si Si Si O O O Si O O Si O O Si O Si O Si Si O O O O O Si O Si O O O O Si O Si Si O O Si O O O O Si O O O O O O Si O O Si O O O O O O Si O Si O Si Si O O O Si Si O O O O O O O Hf O O Hf O Hf O Hf Hf O Hf O Hf Hf O O Hf O O O Hf O O O O O O Hf O O Hf O O Hf O O Hf O Hf O Hf O Hf Hf Hf O Hf O Hf O O O Hf O O O O O O O O O Hf O O Hf O Pm O O O O O O O Ta O O Ta O O Ta O Ta Ta O O O O Ta Pm O", "tags": "11100011100110011011101000011110000000100010011110101111001111101011100022111121112122111221121122212221122111211111211112212211121212112211111211111111111111111111111111", "positions_angstrom": [[5.107, 9.092, 10.778], [9.7, 0.969, 10.468], [0.617, 6.573, 10.994], [5.177, 0.056, 6.996], [10.236, 8.836, 7.382], [8.065, 0.122, 8.695], [3.803, 4.425, 12.642], [1.997, 10.035, 10.457], [6.54, 1.166, 12.385], [1.141, 4.42, 7.775], [4.697, 5.555, 5.815], [2.28, 4.927, 12.885], [6.935, 1.007, 15.265], [2.021, 5.082, 5.41], [1.091, 3.98, 6.209], [0.749, -0.004, 12.77], [3.377, 7.687, 13.617], [6.965, 6.523, 6.958], [9.17, 10.179, 9.777], [4.842, 5.042, 9.61], [1.052, 6.415, 9.444], [5.476, 10.496, 8.559], [7.957, 6.927, 9.286], [4.266, 1.364, 6.596], [8.49, 2.088, 6.966], [3.159, 6.142, 5.941], [2.283, 10.496, 5.625], [5.203, 0.081, 10.11], [1.299, 5.249, 11.627], [1.664, 2.214, 10.598], [4.99, 6.582, 10.163], [9.384, 10.019, 6.586], [2.674, 8.983, 6.139], [4.204, 9.258, 6.716], [2.622, 1.268, 6.609], [8.585, 3.684, 6.622], [8.774, 4.814, 7.802], [2.877, 6.382, 7.528], [2.369, 1.015, 9.831], [6.706, 0.15, 6.389], [2.934, 7.616, 5.257], [1.292, 8.655, 6.97], [1.366, 3.85, 13.686], [8.154, 0.487, 7.117], [1.854, 2.555, 6.03], [8.538, 9.085, 10.832], [3.24, 4.768, 9.488], [8.862, -0.072, 16.493], [5.553, 4.147, 10.783], [9.471, 7.399, 7.189], [5.372, 4.102, 12.401], [7.084, 4.106, 6.031], [7.01, 7.29, 11.71], [7.634, -0.499, 15.529], [6.441, 0.839, 10.843], [4.75, 7.311, 12.788], [10.009, 3.853, 5.776], [5.543, 4.683, 8.179], [1.368, -0.025, 16.414], [9.486, 6.542, 11.317], [8.306, 7.509, 10.726], [10.2, 4.358, 17.171], [1.608, 9.461, 11.926], [2.164, 1.002, 8.168], [5.421, 7.62, 11.332], [2.068, 5.464, 8.591], [9.912, 6.097, 15.424], [3.955, 1.071, 10.264], [0.98, 7.986, 11.618], [8.352, 6.4, 7.821], [6.032, 5.204, 6.705], [10.206, 9.215, 8.962], [10.098, 2.422, 22.837], [2.593, 9.282, 22.218], [6.596, 8.962, 19.351], [3.676, -0.413, 18.136], [9.827, 5.845, 19.289], [7.882, 8.902, 14.419], [4.035, 7.683, 22.666], [5.645, 3.128, 19.407], [3.146, 4.101, 20.628], [3.003, 6.334, 16.872], [10.677, 7.766, 24.481], [6.561, 2.699, 21.546], [2.623, 0.688, 24.143], [3.804, 0.646, 22.48], [9.058, 6.095, 17.233], [5.608, 4.687, 21.527], [7.844, 3.069, 14.251], [4.852, 2.464, 22.633], [9.41, 0.503, 22.632], [10.592, 9.392, 20.298], [8.418, -0.092, 20.379], [7.534, 3.839, 23.377], [6.674, 9.602, 21.637], [10.971, 0.81, 21.0], [10.489, 6.116, 22.596], [7.936, 6.829, 24.408], [6.66, 5.703, 23.456], [5.637, 0.735, 20.828], [10.604, 9.258, 22.342], [2.228, 2.638, 22.343], [2.704, 7.734, 24.297], [7.518, 1.202, 22.439], [7.892, 4.653, 18.244], [1.35, 6.009, 24.056], [2.447, 5.898, 22.358], [10.07, -0.276, 18.51], [8.091, 6.529, 20.081], [3.031, 2.463, 18.43], [2.616, 4.113, 24.366], [4.589, 5.162, 19.68], [3.197, 0.976, 20.536], [4.352, 4.658, 17.279], [4.591, 1.153, 19.045], [3.876, 6.757, 20.717], [9.443, 4.326, 22.598], [6.911, 3.634, 15.831], [1.742, 2.357, 20.34], [9.619, 2.456, 15.279], [9.598, 3.69, 19.169], [3.747, 4.259, 22.657], [1.235, 2.471, 24.037], [10.988, 4.112, 20.719], [9.106, 7.626, 23.003], [10.619, 0.506, 24.325], [1.66, 5.993, 20.452], [8.368, 3.509, 20.776], [6.255, 6.365, 19.163], [8.103, 9.419, 23.001], [10.419, 1.298, 17.024], [10.64, 4.297, 24.378], [6.588, 0.911, 18.367], [6.12, 7.474, 22.219], [8.157, 5.917, 21.968], [11.002, 2.288, 18.73], [4.665, 5.849, 23.718], [5.031, 9.607, 22.904], [4.528, 7.564, 17.484], [1.226, 7.843, 20.109], [6.821, 2.937, 17.677], [8.98, 8.057, 20.881], [6.695, 9.361, 16.747], [1.411, 9.356, 23.931], [5.731, 2.556, 12.916], [10.606, 1.972, 12.136], [9.236, 4.392, 13.818], [2.412, 6.382, 13.57], [3.482, 7.87, 15.238], [2.117, 4.831, 15.926], [8.646, 2.107, 18.027], [3.733, 2.621, 14.82], [8.458, 7.822, 18.242], [10.718, 4.134, 15.297], [7.231, 6.633, 16.334], [2.857, 9.019, 12.897], [4.975, 1.204, 14.864], [4.921, 1.969, 16.858], [3.972, -0.173, 15.404], [2.783, 9.369, 16.687], [5.591, 0.212, 13.29], [6.337, 7.715, 17.734], [8.04, -0.316, 18.532], [6.541, 4.833, 13.258], [8.037, 1.597, 12.806], [1.763, 7.856, 17.183], [2.59, 5.694, 18.72], [3.23, 3.186, 16.654], [7.984, 6.649, 14.03], [1.38, 2.6, 16.215]]}, "notes_on_the_results": {"known_limit": "Where our DFT code holds a lanthanide's 4f shell in the core, it uses pslibrary's PAW files with an added f projector. That projector was set by agreement with VASP, so a repeat in VASP isn't wholly independent. "}, "run_times": ["melt and quench of 2 cells with the learned potential PET-MAD, 64 runs (170 atoms): 2,063 to 6,745 s each on 4 vCPUs (AMD EPYC, Intel Xeon).", "r²SCAN relaxation in our DFT code, 128 runs (170 atoms): 132 to 729 s each on 16 vCPUs (AMD EPYC, Intel Xeon).", "HSE06 single point in our DFT code, 4 runs (170 atoms): 686 to 1,830 s each on 16 vCPUs (AMD EPYC, Intel Xeon)."]}